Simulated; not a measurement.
{"formula": "Hg2GeSe4", "space_group": "I-4", "property": "phonon spectrum", "method": {"name": "harmonic phonons by finite displacements in r²SCAN+rVV10", "program": "The DFT code for the forces and phonopy 4.13 for the interpolation, with our own scripts for the force constants and sums", "known_error": "In our tests of r²SCAN on insulators without moments, the highest optical frequency at Γ, without any longitudinal shift, was typically 1.3% from the measured one (91 crystals) and the entropy at 298 K 1.2% (62), with nine in ten within about 6 and 4%, but one soft polar mode was 30% too low."}, "notes": ["The force constants are from frozen waves at 4 distinct wavevectors, on a superlattice that is at least 11 Å across.", "The LO–TO splitting is from Born charges and ε∞ found by perturbation theory with r²SCAN.", "The optical frequencies at Γ are without the shift of the longitudinal modes.", "The sums over the modes are given whether or not the crystal survives to each temperature, and leave out anharmonicity and thermal expansion.", "An instability between the calculated wavevectors could be missed, as could a weak one to a uniform strain.", "The Debye temperature is that of a Debye spectrum with the same mean frequency, and can lie far from the usual one, which rests on the sound waves.", "The dispersion's lines are in the reciprocal axes of the conventional cell, and run from Γ up to the wave that doubles the primitive cell. A point with * is interpolated, which is least sure for the lowest branches, and can make a real mode imaginary. At ζ = 0 the longitudinal modes have their shift for that direction.", "Wavevectors q are in the reciprocal axes of the conventional cell.", "The values leave out spin–orbit coupling.", "The remaining notes are on the crystal's structure and ground state.", "Without spin–orbit coupling, a narrow gap in r²SCAN+rVV10 of a compound of Sb, Te, Hg or Tl can be too wide as well as too narrow.", "With spin–orbit coupling a gap in r²SCAN+rVV10 is usually too narrow, so it needn't be nearer the real one than the gap without."], "values": {"has_imaginary_modes": false, "highest_frequency_cm-1": 291, "optical_frequencies_at_gamma_cm-1": [35, 35, 47, 51, 82, 82, 136, 137, 137, 161, 161, 162, 165, 168, 198, 255, 255, 279], "highest_longitudinal_frequency_at_gamma_cm-1": 290, "frequencies_at_zone_boundary_cm-1": {"q = (1/2, 1/2, 0)": [26, 29, 33, 34, 39, 41, 74, 85, 97, 133, 137, 138, 145, 156, 164, 168, 169, 203, 253, 267, 286], "q = (1/2, 0, 1/2)": [26, 33, 34, 45, 50, 54, 73, 88, 92, 123, 134, 140, 149, 155, 168, 172, 175, 196, 262, 267, 276], "q = (0, 0, 1)": [28, 28, 35, 35, 39, 48, 75, 86, 86, 139, 139, 140, 156, 156, 158, 164, 168, 197, 259, 259, 291]}, "dispersion_cm-1": {"(ζ, 0, 0)": {"ζ = 0": [0, 0, 0, 35, 36, 47, 51, 82, 87, 136, 137, 148, 161, 162, 165, 166, 167, 198, 255, 269, 279], "ζ = 1/4*": [19, 24, 35, 39, 41, 46, 61, 85, 87, 129, 137, 143, 153, 160, 167, 171, 173, 198, 258, 270, 276], "ζ = 1/2*": [25, 32, 35, 44, 51, 56, 73, 88, 91, 123, 137, 138, 148, 156, 168, 172, 175, 197, 262, 269, 274], "ζ = 3/4*": [29, 33, 37, 41, 43, 50, 72, 89, 91, 132, 137, 142, 150, 153, 165, 167, 171, 196, 261, 264, 284], "ζ = 1": [28, 28, 35, 35, 39, 48, 75, 86, 86, 139, 139, 140, 156, 156, 158, 164, 168, 197, 259, 259, 291]}, "(ζ, ζ, 0)": {"ζ = 0": [0, 0, 0, 35, 36, 47, 51, 82, 87, 136, 137, 148, 161, 162, 165, 166, 167, 198, 255, 269, 279], "ζ = 1/8*": [16, 18, 29, 36, 38, 46, 56, 83, 86, 134, 136, 144, 156, 157, 167, 171, 172, 198, 256, 270, 278], "ζ = 1/4*": [26, 29, 33, 36, 46, 48, 68, 84, 88, 130, 133, 141, 152, 153, 169, 173, 174, 199, 257, 269, 278], "ζ = 3/8*": [27, 30, 36, 37, 41, 44, 73, 86, 94, 131, 134, 140, 147, 153, 169, 169, 171, 202, 255, 267, 283], "ζ = 1/2": [26, 29, 33, 34, 39, 41, 74, 85, 97, 133, 137, 138, 145, 156, 164, 168, 169, 203, 253, 267, 286]}, "(0, 0, ζ)": {"ζ = 0": [0, 0, 0, 35, 35, 47, 69, 82, 82, 136, 137, 137, 161, 161, 164, 167, 174, 198, 255, 255, 290], "ζ = 1/4*": [11, 11, 20, 35, 35, 47, 69, 83, 83, 137, 137, 137, 160, 160, 163, 167, 173, 198, 256, 256, 290], "ζ = 1/2*": [21, 21, 34, 35, 35, 47, 69, 84, 84, 138, 138, 138, 159, 159, 161, 166, 170, 198, 257, 257, 291], "ζ = 3/4*": [27, 27, 35, 35, 39, 48, 73, 86, 86, 139, 139, 139, 157, 157, 159, 165, 168, 198, 259, 259, 291], "ζ = 1": [28, 28, 35, 35, 39, 48, 75, 86, 86, 139, 139, 140, 156, 156, 158, 164, 168, 197, 259, 259, 291]}}, "density_of_states": {"bin_width_cm-1": 20, "percent_of_modes": [1, 18, 11, 5, 9, 0, 11, 12, 14, 4, 1, 0, 4, 8, 3]}, "mean_frequency_cm-1": 128, "mean_frequency_by_element_cm-1": {"Hg": 59, "Ge": 198, "Se": 145}, "debye_temperature_of_the_mean_frequency_K": 246, "widest_gap_cm-1": 49, "branch_groups": [{"branches": 9, "range_cm-1": [0, 102], "kinetic_energy_percent": {"Hg": 55, "Se": 33, "Ge": 12}}, {"branches": 8, "range_cm-1": [123, 175], "kinetic_energy_percent": {"Se": 86, "Hg": 13}}, {"branches": 1, "range_cm-1": [196, 204], "kinetic_energy_percent": {"Se": 98}}, {"branches": 3, "range_cm-1": [253, 291], "kinetic_energy_percent": {"Ge": 62, "Se": 38}}], "zero_point_energy_meV_per_atom": 23.9, "vibrational_free_energy_meV_per_atom": {"50 K": 22, "100 K": 14, "200 K": -14, "298 K": -54, "600 K": -219, "1000 K": -498}, "vibrational_entropy_J_per_K_mol_atoms": {"50 K": 9.2, "100 K": 19.5, "200 K": 34.0, "298 K": 43.4, "600 K": 60.4, "1000 K": 73.1}, "isochoric_heat_capacity_J_per_K_mol_atoms": {"50 K": 11.3, "100 K": 18.4, "200 K": 22.8, "298 K": 23.9, "600 K": 24.7, "1000 K": 24.8}, "isochoric_specific_heat_at_298_K_J_per_g_K": 0.212, "mean_on_site_force_constant_N_per_m": {"Hg": 65, "Ge": 204, "Se": 115}, "rms_displacement_along_one_axis_at_298_K_Å": {"Hg": 0.157, "Ge": 0.106, "Se": 0.118}, "rms_displacement_along_one_axis_at_0_K_Å": {"Hg": 0.045, "Ge": 0.042, "Se": 0.045}, "rms_displacement_by_axis_at_298_K_Å": {"Hg": {"c": 0.171, "perpendicular to c": 0.15}, "Ge": {"c": 0.11, "perpendicular to c": 0.104}, "Se": {"c": 0.121, "perpendicular to c": 0.116}}}, "structure": {"cell": {"a": 5.723, "c": 11.285}, "sites": [["Hg", "2a", 0, 0, 0], ["Hg", "2c", 0, 0.5, 0.25], ["Ge", "2b", 0, 0, 0.5], ["Se", "8g", 0.1909, 0.2611, 0.632]], "relaxed_in": "r²SCAN+rVV10", "starting_structure": "a measured one from the Crystallography Open Database"}, "ground_state": {"method": "r²SCAN+rVV10", "program": "dft", "energy_above_hull_meV_per_atom": 0, "magnetic_order": "none"}, "notes_on_the_results": {"notes": ["The zone's boundary is listed only where a wave doubles the cell. The softest mode there has 77% of its kinetic energy on Hg and 22% on Se. Hg moves furthest.", "The remaining notes are on the crystal's structure and ground state.", "An estimate puts this formula's other structure higher. It rests on a stored DFT result in the DFT code's r²SCAN, shifted by a fit to the scale of the DFT code's r²SCAN+rVV10. Only the shift depends on a structure that a learned potential relaxed."]}, "run_times": {"this_property": ["r²SCAN+rVV10 single point (7 atoms, 288 k-points): 23 s on 4 vCPUs (AMD EPYC).", "r²SCAN+rVV10 single point, 50 runs: from 14 s (7 atoms, 288 k-points) to 42 s (14 atoms, 144 k-points) on 16 vCPUs (AMD EPYC), summing to 22 min.", "r²SCAN DFPT permittivity and Born charges with their ground state (7 atoms, 200 k-points, further k-points of its own for the field's response): 47 s on 16 vCPUs (AMD EPYC).", "phonopy, phonon spectrum and thermal properties from given force constants (7 atoms): 2 s on 4 vCPUs (AMD EPYC).", "phonopy, phonon density of states from given force constants (7 atoms): 2 s on 4 vCPUs (AMD EPYC).", "phonopy, phonon dispersion from given force constants (7 atoms): 1 s on 4 vCPUs (AMD EPYC).", "Together these used 6.2 vCPU-hours."]}}